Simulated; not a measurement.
{"formula": "C10H12N2O5S", "space_group": "P2_1", "property": "orbital make-up of the electronic states", "method": {"name": "r²SCAN+rVV10, with Löwdin's projections of the states", "program": "our DFT code", "known_error": "In our tests on 61 crystals, our DFT code and VASP agreed within 0.05 eV on a centre and 1 point on a share nine times in ten, but another choice of orbitals often changes a share by 10 to 60% of itself, and typically moves a centre by 0.1 eV, or by 0.3 for an early metal's d and 0.7 for a metal's p."}, "notes": ["Our DFT code projects the states on free atoms' orbitals, made orthogonal by Löwdin's method, and our own script averages over energy, so counts and shares are approximate.", "A shell's centre is the mean energy of the middle 80% of its filled states, over all its element's atoms, and its marks are the means around their 10% and 90% points. Its count includes its share of the bonds, so a formally empty shell has one too.", "Energies are from the valence-band top, and states are counted down to −12 eV. A shell may have gaps between its marks, so its centre is a mean and needn't be a level. Weight in a distant band can pull a mark far out, and the centre too.", "The shares of the highest filled and the lowest empty state are means over any states that are degenerate with them. Those within 0.3 eV can differ, since a flatter band nearby can outweigh that state.", "The rest of the states lies in shells that aren't named, such as most elements' outer s, or in no orbital, as between the atoms.", "The remaining notes are on the crystal's structure and ground state.", "In a crystal of molecules, the gap in r²SCAN+rVV10 was typically 35 to 45% narrower than by G₀W₀ in our tests."], "caution": "Some of these results are doubtful; see the notes after them.", "values": {"filled_shells": {"C 2p": {"electrons_per_atom": 2.7, "centre_eV": -4.42, "lower_mark_eV": -8.7, "upper_mark_eV": -0.6}, "H 1s": {"electrons_per_atom": 0.6, "centre_eV": -5.63, "lower_mark_eV": -9.5, "upper_mark_eV": -2.5}, "O 2p": {"electrons_per_atom": 4.7, "centre_eV": -3.34, "lower_mark_eV": -7.2, "upper_mark_eV": -0.8}, "N 2p": {"electrons_per_atom": 4.0, "centre_eV": -4.96, "lower_mark_eV": -9.3, "upper_mark_eV": -0.8}, "S 3p": {"electrons_per_atom": 1.6, "centre_eV": -7.14, "lower_mark_eV": -10.2, "upper_mark_eV": -3.8}}, "shares_within_0.3_eV_of_the_valence_band_top_percent": {"C 2p": 65, "O 2p": 17, "N 2p": 16, "H 1s": 1, "the rest": 3}, "shares_within_0.3_eV_of_the_conduction_band_bottom_percent": {"C 2p": 79, "S 3p": 4, "N 2p": 4, "O 2p": 4, "H 1s": 1, "the rest": 8}, "shares_of_the_highest_filled_state_percent": {"C 2p": 93, "N 2p": 4, "O 2p": 2, "the rest": 1}, "shares_of_the_lowest_empty_state_percent": {"C 2p": 80, "S 3p": 4, "O 2p": 3, "N 2p": 3, "H 1s": 1, "the rest": 8}}, "structure": {"cell": {"a": 10.346, "b": 5.083, "c": 10.824, "beta": 92.95}, "sites": [["C", "2a", 0.0004, 0, 0.1789], ["C", "2a", 0.0414, 0.1857, 0.6155], ["C", "2a", 0.0619, 0.6284, 0.3119], ["C", "2a", 0.0812, 0.7881, 0.2097], ["C", "2a", 0.1016, 0.5554, 0.7468], ["C", "2a", 0.1214, 0.3998, 0.6438], ["C", "2a", 0.3501, 0.9515, 0.4178], ["C", "2a", 0.3857, 0.1847, 0.7783], ["C", "2a", 0.4003, 0.8155, 0.304], ["C", "2a", 0.4537, 0.3737, 0.6973], ["H", "2a", 0.0175, 0.1199, 0.0987], ["H", "2a", 0.0598, 0.0637, 0.5362], ["H", "2a", 0.1252, 0.4625, 0.333], ["H", "2a", 0.1653, 0.7192, 0.7697], ["H", "2a", 0.1995, 0.4439, 0.5841], ["H", "2a", 0.3062, 0.1413, 0.944], ["H", "2a", 0.3163, 0.106, 0.1896], ["H", "2a", 0.3628, 0.9027, 0.5999], ["H", "2a", 0.3778, 0.4458, 0.9204], ["H", "2a", 0.3845, 0.6038, 0.3128], ["H", "2a", 0.411, 0.3531, 0.6035], ["H", "2a", 0.4407, 0.5762, 0.7273], ["O", "2a", 0.1938, 0.8615, 0.0034], ["O", "2a", 0.2563, 0.4676, 0.1295], ["O", "2a", 0.2946, 0.1624, 0.4138], ["O", "2a", 0.3546, 0.9615, 0.7388], ["O", "2a", 0.381, 0.814, 0.5177], ["N", "2a", 0.3374, 0.9093, 0.1891], ["N", "2a", 0.3612, 0.2596, 0.8921], ["S", "2a", 0.2179, 0.7404, 0.1227]], "relaxed_in": "r²SCAN+rVV10", "starting_structure": "a measured one from the Crystallography Open Database"}, "ground_state": {"method": "r²SCAN+rVV10", "program": "our DFT code", "energy_above_hull_meV_per_atom": 198, "magnetic_order": "none"}, "notes_on_the_results": {"notes": ["What a shell has below the lowest energy that is counted, as in the 2s bands of N, O and F, is left out, so its count can be short. That limit may run through a band here, so the marks and centres of S 3p may depend on it.", "The remaining notes are on the crystal's structure and ground state.", "Its volume ends 5% smaller than in the measured structure from which it began. The calculation leaves out thermal and zero-point expansion."]}, "run_times": {"this_property": ["Our DFT code, r²SCAN+rVV10 single point with density of states (60 atoms, 45 k-points, 330-point k-mesh for the density of states): 2.9 min on 16 vCPUs (AMD EPYC)."]}}